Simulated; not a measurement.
{"formula": "SrCaPCl", "space_group": "P3m1", "property": "orbital make-up of the electronic states", "method": {"name": "r²SCAN+rVV10, with Löwdin's projections of the states", "program": "our DFT code", "known_error": "In our tests on 61 crystals, our DFT code and VASP agreed within 0.05 eV on a centre and 1 point on a share nine times in ten, but another choice of orbitals often changes a share by 10 to 60% of itself, and typically moves a centre by 0.1 eV, or by 0.3 for an early metal's d and 0.7 for a metal's p."}, "notes": ["Our DFT code projects the states on free atoms' orbitals, made orthogonal by Löwdin's method, and our own script averages over energy, so counts and shares are approximate.", "A shell's centre is the mean energy of the middle 80% of its filled states, over all its element's atoms, and its marks are the means around their 10% and 90% points. Its count includes its share of the bonds, so a formally empty shell has one too.", "Energies are from the valence-band top, and states are counted down to −17 eV. A shell may have gaps between its marks, so its centre is a mean and needn't be a level. Weight in a distant band can pull a mark far out, and the centre too.", "The shares of the highest filled and the lowest empty state are means over any states that are degenerate with them. Those within 0.3 eV can differ, since a flatter band nearby can outweigh that state.", "The rest of the states lies in shells that aren't named, such as most elements' outer s, or in no orbital, as between the atoms. Most metals' empty p shells aren't projected on, so their neighbours' counts and shares take in part of that weight.", "The empty d shells of Sr and Ca are projected on for the shares, and not for the counts.", "The d shells of Sr and Ca are wide enough to take in part of the neighbours' states, so their weight in the filled states can be too high.", "The remaining notes are on the crystal's structure and ground state.", "The gap in r²SCAN+rVV10 is typically 20 to 30% too narrow, by our tests."], "structure": {"cell": {"a": 4.386, "c": 7.389}, "sites": [["Sr", "1a", 0, 0, 0], ["Ca", "1b", "1/3", "2/3", 0.3949], ["P", "1c", "2/3", "1/3", 0.229], ["Cl", "1b", "1/3", "2/3", 0.7675]], "relaxed_in": "r²SCAN+rVV10", "starting_structure": "a calculated one from the Alexandria database"}, "values": {"filled_shells": {"P 3p": {"electrons_per_atom": 5.0, "centre_eV": -0.57, "lower_mark_eV": -1.3, "upper_mark_eV": -0.1}, "Cl 3p": {"electrons_per_atom": 5.8, "centre_eV": -4.43, "lower_mark_eV": -4.7, "upper_mark_eV": -4.1}}, "shares_within_0.3_eV_of_the_valence_band_top_percent": {"P 3p": 74, "Ca 3d": 13, "Sr 4d": 11, "the rest": 2}, "shares_within_0.3_eV_of_the_conduction_band_bottom_percent": {"Sr 4d": 49, "Ca 3d": 34, "P 3p": 1, "Cl 3p": 1, "the rest": 14}, "shares_of_the_highest_filled_state_percent": {"P 3p": 70, "Ca 3d": 18, "Sr 4d": 10, "Cl 3p": 1, "the rest": 1}, "shares_of_the_lowest_empty_state_percent": {"Sr 4d": 56, "Ca 3d": 35, "the rest": 9}}, "ground_state": {"method": "r²SCAN+rVV10", "program": "our DFT code", "energy_above_hull_meV_per_atom": 49, "magnetic_order": "none"}, "run_times": {"this_property": ["Our DFT code, r²SCAN+rVV10 single point with density of states, 2 runs (4 atoms, 196 k-points, 1,800-point k-mesh for the density of states): 42 s each on 4 vCPUs (Intel Xeon).", "Of these, the runs added for the analysis of the shells (methods run: r²SCAN+rVV10) used 2.8 vCPU-minutes.", "Of these, the runs added for the analysis of the band edges (methods run: r²SCAN+rVV10) used 2.8 vCPU-minutes.", "A calculation may also rest on runs that weren't added for it."]}}